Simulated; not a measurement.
{"formula": "Cs3Bi3NpSe8", "space_group": "R-3m", "property": "altermagnetism and spin splitting", "method": {"name": "r²SCAN+rVV10", "program": "dft", "known_error": "Its classing of a given order agreed with a second analysis for all 137 antiferromagnets in our tests, so it is as sure as the calculated order and structure."}, "notes": ["These values belong to the calculated collinear order, which may well not be the real one, and another order would have others.", "The values leave out spin–orbit coupling.", "The remaining notes are on the crystal's structure and ground state.", "A partly filled 5f shell has several states in r²SCAN, and a calculation can end in one that is up to 0.1 eV per atom above the lowest, with another gap and another ranking of the magnetic orders.", "The moments on neptunium are the spins alone, without the orbital moment, which opposes the spin and is usually as large or larger. The real moments on neptunium, and their order, may be quite different, or they may vanish.", "r²SCAN puts the filled 5f levels of neptunium too high and the empty ones too low, so the real gap may be much wider than r²SCAN's.", "The ground state's band edges weren't searched for again with spin–orbit coupling, so its gap with that may be too wide. The ground state's two gaps alone don't show whether spin–orbit coupling has inverted the bands.", "With spin–orbit coupling a gap in r²SCAN+rVV10 is usually too narrow, unless the bands are inverted, so it needn't be nearer the real one than the gap without.", "r²SCAN+rVV10 can choose the wrong magnetic order, or give one to a crystal that really has none."], "caution": "The crystal's structure or ground state is in some doubt; see the notes after the results.", "values": {"is_altermagnet": false, "largest_spin_moment_within_a_sphere_μB": 3.07}, "structure": {"cell": {"a": 8.47, "c": 25.495}, "sites": [["Cs", "9d", 0.5, 0, 0.5], ["Bi", "9e", 0.5, 0, 0], ["Np", "3a", 0, 0, 0], ["Se", "6c", 0, 0, 0.2688], ["Se", "18h", 0.161, 0.839, 0.0623]], "relaxed_in": "r²SCAN+rVV10", "starting_structure": "a calculated one from the Alexandria database"}, "ground_state": {"method": "r²SCAN+rVV10", "program": "dft", "energy_above_hull_meV_per_atom": 0, "magnetic_order": "antiferromagnetic", "kind_of_order_is_decided_in_this_method": false}, "notes_on_the_results": {"notes": ["In the calculated order, spins are opposed in 2/3 of the Np–Np pairs at 8.47 Å and in 2/3 at 9.80 Å. The real crystal's pattern can be another.", "It isn't an altermagnet, since a translation takes one spin's atoms to the other's, which makes the two spins' bands the same at every k-point. None of the orders that were searched is one.", "The remaining notes are on the crystal's structure and ground state.", "The magnetic order is undecided, since the orders that were compared may have ended in different structures or states."]}}